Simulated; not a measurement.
{"formula": "CuMn5Se8", "space_group": "F-43m", "property": "electric field gradients and quadrupole couplings", "method": {"name": "r²SCAN", "program": "dft", "known_error": "In our tests on 74 crystals, none a known magnet or with a U, 83 quadrupole couplings lay typically 10% from the measured ones, but small ones can be far off, and in four salts with nearly degenerate d orbitals Fe's Mössbauer splittings were mostly 1.6 to 3 times too large."}, "notes": ["The gradients are for atoms at rest. Vzz is the tensor's principal value of largest size. A coupling is the size of eQVzz/h, for the isotope's tabulated quadrupole moment Q (Stone, IAEA, INDC(NDS)-0833, 2021). A site's number counts its element's sites in the structure's order.", "The gradients are those of the magnetic state, whose order, uneven filling of the orbitals or slight distortion can give a site a gradient or an asymmetry that the structure's symmetry forbids. Where it makes a site's atoms differ, the largest is given. An NQR line leaves out the hyperfine field of that order, which would split it.", "The remaining notes are on the crystal's structure and ground state.", "Without a U, r²SCAN can turn an insulating sulfide or selenide with moments into a metal, as r²SCAN did GaV₄S₈ in our tests, though most such metals had no gap in HSE06 either.", "r²SCAN can give a metal moments that are too large, or that the real one lacks, and can choose the wrong order.", "r²SCAN's large moments on Mn made several metals' volumes over 5% too large in our tests."], "caution": "Some of these results are doubtful; see the notes after them.", "structure": {"cell": {"a": 10.621}, "sites": [["Cu", "4a", 0, 0, 0], ["Mn", "4c", 0.25, 0.25, 0.25], ["Mn", "16e", 0.628, 0.628, 0.628], ["Se", "16e", 0.3843, 0.3843, 0.3843], ["Se", "16e", 0.8691, 0.8691, 0.8691]], "relaxed_in": "r²SCAN", "starting_structure": "a calculated one from the Alexandria database"}, "values": {"sites": {"Cu": {"Vzz_1e21_V_per_m2": 0.0}, "Mn1": {"Vzz_1e21_V_per_m2": 0.0}, "Mn2": {"Vzz_1e21_V_per_m2": -0.02}, "Se1": {"Vzz_1e21_V_per_m2": -1.38, "asymmetry": 0.0}, "Se2": {"Vzz_1e21_V_per_m2": 4.2, "asymmetry": 0.0}}}, "ground_state": {"method": "r²SCAN", "program": "dft", "energy_above_hull_meV_per_atom": 17, "magnetic_order": "ferromagnetic"}, "notes_on_the_results": {"notes": ["At Mn2, a coarser mesh of k-points changes the gradient by 44%.", "By Löwdin's projections, Mn2's d orbitals hold 5.34 electrons, and dxy + dx²−y² − (dxz + dyz)/2 − dz² is 0.00, with z along the axis of Vzz. These counts move charge from anions to cations, so they compare only between sites with like neighbours, and to about 0.03 electron. A positive imbalance makes Vzz more positive, but uneven p orbitals, which aren't counted, often outweigh it.", "At Se1 and Se2, a coarser mesh of k-points may change the gradient by up to a quarter, or by 0.04 × 10²¹ V/m² where it is small.", "At Mn2 the asymmetry comes out as 0.00, with Vzz along ⟨111⟩, and 55Mn's coupling and highest NQR line as 0.13 and 0.039 MHz. Only Vzz is given as a value, and it shows only that the gradient is near zero, since in a metal so small a one may be mostly the k-mesh's noise.", "The remaining notes are on the crystal's structure and ground state.", "The Mn ions lie on a symmetry axis and, by a rough count from the net moment, may have their d level partly filled, and no run started from a Jahn–Teller distortion that alternates from ion to ion. So r²SCAN could have missed a gap that needs such a distortion, or an order of the orbitals or charges."]}, "run_times": {"this_property": ["r²SCAN single point with electric field gradients, 2 runs (14 atoms, spin-polarised): 40 s (7×7×7 k-mesh) and 62 s (9×9×9 k-mesh) on 16 vCPUs (AMD EPYC).", "r²SCAN single point (14 atoms, 7×7×7 k-mesh, spin-polarised): 49 s on 16 vCPUs (AMD EPYC).", "Together these used 40 vCPU-minutes."]}}